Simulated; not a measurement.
{"formula": "Sr4Pd5ZnP6", "space_group": "Immm", "property": "Bader charges", "method": {"name": "r²SCAN, with Bader's analysis of the density", "program": "our DFT code", "known_error": "In our tests on over 100 crystals, our DFT code's and VASP's mean charges of an element differed by 0.01 e in the median, and by about 0.3 e at most, in perchlorates, where our DFT code's match a calculation with all the electrons."}, "notes": ["Sites are numbered by element in the order of the structure's list, and are given only where an element's atoms differ by 0.05 e or more.", "A Bader charge is not an oxidation state: in a salt it's usually smaller, and in an alloy it also counts how the atoms share the space.", "Our own script averages the atoms' charges, and gives any maximum of the density on a bond between two like atoms of a non-metal or metalloid to those atoms.", "Electrons between the atoms, as in an electride, count as an atom's unless the density has a maximum there."], "values": {"mean_charges_e": {"Sr": 1.41, "Pd": -0.38, "Zn": 0.51, "P": -0.71}, "charges_of_unlike_sites_e": {"Pd1": -0.3, "Pd2": -0.58, "Pd3": -0.21, "P1": -0.82, "P2": -0.46, "P3": -0.85}, "mean_basin_volumes_Å3": {"Sr": 17.3, "Pd": 20.1, "Zn": 14.3, "P": 20.5}}, "structure": {"cell": {"a": 4.163, "b": 4.197, "c": 35.139}, "sites": [["Sr", "4i", 0, 0, 0.3215], ["Sr", "4j", 0.5, 0, 0.424], ["Pd", "2a", 0, 0, 0], ["Pd", "4j", 0.5, 0, 0.1116], ["Pd", "4j", 0.5, 0, 0.2495], ["Zn", "2c", 0.5, 0.5, 0], ["P", "4i", 0, 0, 0.1474], ["P", "4i", 0, 0, 0.2117], ["P", "4j", 0.5, 0, 0.0436]], "relaxed_in": "r²SCAN", "starting_structure": "a calculated one, made by putting other elements into a structure from the Materials Project or the Crystallography Open Database and relaxing it with the learned potential PET-OMat"}, "ground_state": {"method": "r²SCAN", "program": "our DFT code", "energy_above_hull_meV_per_atom": 45, "magnetic_order": "none"}, "run_times": {"this_property": ["Our DFT code, r²SCAN single point with Bader charges (16 atoms, 288 k-points): 18 s on 16 vCPUs (AMD EPYC)."]}}